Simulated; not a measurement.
{"formula": "K2NiPt3O6", "space_group": "R-3m", "property": "band gap", "method": {"name": "HSE06, without phonons or spin–orbit coupling", "program": "dft", "known_error": "In our tests HSE06 and r²SCAN disagreed on which magnets are half-metals, as on Co₂MnSi and Co₂FeSi, and we have no test of one spin's gap against measurement."}, "notes": ["HSE06 exaggerates a metal's splitting of the spins, and can make a half-metal of one that really has no such gap, or no moments.", "The calculation keeps the crystal's symmetry, so it could miss a gap that needs orbitals or charges to order, or atoms to pair.", "Spin–orbit coupling, which is left out, can open a gap in a partly filled 4d or 5d shell.", "The remaining notes are on the crystal's structure and ground state.", "The magnetic orders were compared without spin–orbit coupling, which is strong on Pt, and can change which is lowest.", "r²SCAN+U can choose the wrong magnetic order, or give one to a crystal that really has none."], "caution": "The crystal's structure or ground state is in some doubt; see the notes after the results.", "structure": {"cell": {"a": 6.081, "c": 18.496}, "sites": [["K", "6c", 0, 0, 0.1661], ["Ni", "3a", 0, 0, 0], ["Pt", "9e", 0.5, 0, 0], ["O", "18h", 0.1614, 0.8386, 0.7218]], "relaxed_in": "r²SCAN+U (U = 2.4 eV on Ni)", "starting_structure": "a calculated one, made by putting other elements into a structure from the Materials Project or the Crystallography Open Database and relaxing it with the learned potential PET-OMat"}, "values": {"band_gap_eV": 0.0, "gap_of_one_spin_eV": 3.74, "sizes_of_the_largest_moments_within_atomic_spheres_μB": {"Ni": 1.7, "Pt": 0.39, "O": 0.12}}, "ground_state": {"method": "r²SCAN+U", "program": "dft", "energy_above_hull_meV_per_atom": 54, "band_gap_eV": 0.0, "band_gap_with_spin_orbit_eV": 0.0, "magnetic_order": "ferromagnetic", "kind_of_order_is_decided_in_this_method": false}, "notes_on_the_results": {"notes": ["The valence and conduction bands overlap, by at least 0.18 eV.", "It is a half-metal in HSE06: the majority spin has a gap of 3.74 eV, with the Fermi level about 0.6 eV above the gap's lower edge.", "In r²SCAN+U it is a half-metal too.", "The remaining notes are on the crystal's structure and ground state.", "The magnetic order is undecided, since the lowest states are too close to rank with confidence.", "The crystal comes out as a metal with its U, which suits insulators: a U favours moments, and an order of charges or orbitals that would open a gap can be missed.", "Spin–orbit coupling takes the ground state's density of states at the Fermi level from 0.18 to 0.43 per eV per atom."]}, "run_times": {"this_property": ["HSE06 single point with band energies, 2 runs (12 atoms, 108 k-points, bands at 9 k-points, spin-polarised): 70 s to 1.7 min each on 16 vCPUs.", "PBEsol+U single point, 2 runs (12 atoms, 16 k-points, spin-polarised): 8 to 9 s each on 4 vCPUs (AMD EPYC).", "PBEsol+U search for the lowest filling of the orbitals (12 atoms, 16 k-points, spin-polarised, light settings): 14 s on 4 vCPUs (Intel Xeon).", "Together these used 48 vCPU-minutes."]}}